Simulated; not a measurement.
{"formula": "NiGeTaO6", "space_group": "P4_2nm", "property": "magnetic ground state among collinear orders", "method": {"name": "r²SCAN+U (U = 2.4 eV on Ni)", "program": "dft", "known_error": "On oxides and halides with a U in our tests, it told rightly whether a magnet has a net moment or is an antiferromagnet in 158 of 184, missed measured ordered moments by 0.3 μB on average, and gave an order to 10 of 11 that really have none. Its competing phases and elements may have used one too. Put on one zero, their energies agreed within 0.13 meV per atom in nine of ten, but about one magnetic run in fifty ended in another state."}, "notes": ["The moments are spins alone, and a site's is that within a sphere whose radius is about 0.4 of its atom's shortest bond.", "A label such as O2 counts that element's sites, in the structure's order.", "The values with spin–orbit coupling rest on a further run, with no atom moved and the spins started along c. All the others leave it out.", "In our tests on oxides, the gap in r²SCAN with a U missed measured ones by 0.5 eV on average, and was about as often too wide as too narrow."], "caution": "Some of these results are doubtful; see the notes after them.", "structure": {"cell": {"a": 4.573, "c": 8.815}, "sites": [["Ni", "2a", 0, 0, 0], ["Ge", "2a", 0, 0, 0.3324], ["Ta", "2a", 0, 0, 0.6689], ["O", "4c", 0.1914, 0.1914, 0.4928], ["O", "4c", 0.1887, 0.1887, 0.1703], ["O", "4c", 0.2046, 0.2046, 0.8304]], "relaxed_in": "r²SCAN+U (U = 2.4 eV on Ni)", "starting_structure": "a calculated one from the Alexandria database"}, "values": {"magnetic_order": "ferromagnetic", "kind_of_order_is_decided_in_this_method": true, "net_moment_μB_per_formula_unit": 1.0, "magnetisation_T": 0.13, "site_moments_μB": {"Ni": 1.1, "O2": [0.01, -0.1], "O3": [0.0, -0.08]}, "with_spin_orbit": {"sizes_of_spin_moments_μB": {"Ni": 1.1}, "net_spin_moment_μB_per_formula_unit": 1.0}, "without_it_on_the_same_k_points": {"sizes_of_spin_moments_μB": {"Ni": 1.1}, "net_spin_moment_μB_per_formula_unit": 1.0}, "list_of_orders_from_another_structure_or_filling": [{"order": "parallel spins", "energy_meV_per_magnetic_atom": 0}, {"order": "spins opposed in half of the Ni–Ni pairs at 4.60 Å and half at 5.45 Å", "energy_meV_per_magnetic_atom": 1.4}, {"order": "spins opposed in all of the Ni–Ni pairs at 4.60 Å and half at 5.45 Å", "energy_meV_per_magnetic_atom": 2.5}, {"order": "spins opposed in none of the Ni–Ni pairs at 4.60 Å and half at 5.45 Å", "energy_meV_per_magnetic_atom": 8.4}]}, "ground_state": {"method": "r²SCAN+U", "program": "dft", "energy_above_hull_meV_per_atom": 99}, "notes_on_the_results": {"notes": ["By their coarse meshes of k-points, the list's energies can be several meV off.", "The runs in the list of orders had another structure, spin state or filling of the orbitals than the ground state, so their energies don't measure the coupling of its spins.", "This is the lowest state found from eight collinear starts. The list's distances and energies, per Ni, are from rougher runs with fewer k-points, on the structure to which parallel spins first relaxed. With the two compared states relaxed and with the full k-points, the best other state (spins opposed in none of the pairs at 4.60 Å and all at 5.45 Å) lies 5.3 meV per Ni higher. The list leaves out further states, from +10.6 up.", "Parallel spins gain 23 meV per Ni by a distortion that changes the crystal's symmetry, to which an opposed order led.", "A distortion to a lower symmetry strains the crystal by up to 1.1% and shifts atoms by up to 0.07 Å, which is averaged out in the structure that is given. Before that averaging, Ni has 6 O at 1.88 to 2.08 Å.", "Another order, which lay 2.5 meV per Ni above parallel spins in the rougher runs, has no final run on this state's structure. So their lead may be smaller.", "The electrons with a U may settle in several states, and this is the lowest that a search found in this cell."]}}